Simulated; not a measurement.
{"conductor": "Rh (fcc)", "grain_boundary": "asymmetric 52.2° boundary (3 -4 0)/(2 -11 10) (Σ75)", "guest": "C", "series": ["One C atom in each repeat of the asymmetric 52.2° boundary (3 -4 0)/(2 -11 10) (Σ75) of Rh (fcc)"], "method_of_the_energies": "Plane-wave PAW DFT in our DFT code, at 0 K, without vibrations or spin–orbit coupling. The periodic cell has 236 atoms, and two boundaries about 15 Å apart, which an inversion makes alike. r²SCAN relaxed its atoms (to 0.015 eV/Å, on a coarser mesh, and without the program's test for saddles) and its third vector. The energies are single points on a mesh of 20 k-points in the whole zone, in a single layer along the normal, with a Gaussian smearing of 0.15 eV extrapolated to none, and with the search for lower electronic states on. Those in PBEsol and RPBE are on r²SCAN's structures, scaled evenly to each method's own bulk volume. The plane waves fade out smoothly around 540 eV in r²SCAN, 510 eV in PBEsol and 510 eV in RPBE. The segregation energy is the cost of moving the guest to the boundary from the perfect crystal, so a negative one favours the boundary. In the perfect crystal the guest has the lowest of 3 forms that r²SCAN relaxed, in holes that a learned potential proposed or in an atom's place. That cell is fixed, and has 144 sites and 72 k-points. Any of the host's atoms that are gained or lost count at the bulk's energy. The clean boundary has the same cutoffs and k-points.", "method_of_the_resistance": "Landauer transmission at zero bias between two semi-infinite perfect crystals, from plane-wave PAW DFT in our DFT code, in r²SCAN, PBEsol and LAK (the meta-GGA of Lebeda, Aschebrock and Kümmel), all on one structure. The junction's potential comes from a slab of 353 atoms, with about 15 Å or more of each crystal, k-points that span 38 Å or more, a Gaussian smearing of 0.1 eV and no search for lower electronic states. Each crystal's potential comes from a bulk run of its own. The plane waves fade out smoothly around 540 eV in r²SCAN, 510 eV in PBEsol and 570 eV in LAK. The conductance per area, G, is averaged over the electrons' energies at 300 K, with the atoms at rest, and is summed over 52 inequivalent k-points in r²SCAN, on a fixed mesh of 10×10. With G₁ and G₂ the perfect crystals' ballistic conductances, the specific resistance is 1/G − (1/G₁ + 1/G₂)/2, a formula that takes the arriving electrons' directions to be randomised. 1 fΩ m² is 10⁻¹⁵ Ω m². The junction is one boundary of the periodic cell, cut midway to the next on each side, and not relaxed again. The program's second, refined self-consistent run was left out.", "structure_found_by": "The clean boundary is the lowest that r²SCAN relaxed after a search on learned potentials. The learned potential PET-MAD relaxed one C atom in each of 190 of the boundary's holes, which gave 141 unlike sites that lie within 4 Å of its plane and beside a disturbed atom. This series takes that potential's three lowest, and others spread evenly over its ranks. This one was number 100 from the lowest, and r²SCAN relaxed it, with no annealing. The guests repeat with the cell.", "tests": "For three lone O and C atoms at such boundaries in Ru and Cu, finer meshes at the boundary changed the segregation energy by at most 0.025 eV (2.5%). A finer sum over k-points, with 15 Å of each crystal in place of 11, changed the added resistance by at most 3% of itself. Thicker grains weren't tested with a guest. Without one, grains about 1.7 times as thick changed the resistance by 7% in MoSi2, by 4% in Cu and by under 2% in seven other conductors. On 15 ordered grain boundaries in 11 conductors, 25 Å of each crystal in the slab changed the resistance by at most 0.5%. As a second code, SIESTA with TBtrans repeated 21 of our smaller general boundaries and faults in PBEsol, on the same structures and by the same formula. Of those, 9 had guests, and all were drawn at random. Our DFT code's whole resistance differed from SIESTA's by a median 0.9%, and by at most 19%.", "lab_check": "We found no usable measurement of what a known amount of an impurity adds to a boundary's resistance. On elemental metals' clean boundaries this method missed its lab check, as in earlier studies, since real polycrystals resisted up to several times as much. These energies haven't been compared with measurements.", "geometry": {"chosen": "At random, from the boundaries with unlike planes on the two sides that fit a small periodic cell, are turned by over 15° and lie over 10° from a symmetric one, leaving out those near Σ3 to Σ11. It stands for a general boundary, but isn't a draw from a real film's.", "lower grain": {"plane": "(3 -4 0)", "along_x": "[4 3 1]"}, "upper grain": {"plane": "(2 -11 10)", "along_x": "[5 0 -1]"}, "disorientation_deg": 52.2, "that_smallest_equivalent_rotation's_axis_from_the_boundary's_normal_deg": 90, "sigma": 75, "largest_strain_of_either_grain_in_the_plane_percent": 0.0, "r²SCAN_lattice_constants_A": [3.801, 3.801, 3.801]}, "doubts": ["Some of these results are doubtful; see the notes after them."], "guests_per_nm2": 0.92, "segregation_energy_eV": {"r²SCAN": -0.53, "PBEsol": -0.52, "RPBE": -0.38}, "resistance": {"r²SCAN": {"specific_resistance_fOhm_m2": 0.425, "conductance_per_fOhm_m2": 1.171, "perfect_crystal's_ballistic_conductance_per_fOhm_m2": {"lower grain": 2.34, "upper grain": 2.32}, "percent_of_channels_reflected": {"lower grain": 50.0, "upper grain": 49.5}, "percent_that_must_reflect_for_want_of_a_channel_at_the_same_wavevector_of_this_cell": {"lower grain": 3.0, "upper grain": 2.0}, "change_in_the_resistance_on_every_other_k_point_percent": 0.4}, "PBEsol": {"specific_resistance_fOhm_m2": 0.433, "conductance_per_fOhm_m2": 1.156, "perfect_crystal's_ballistic_conductance_per_fOhm_m2": {"lower grain": 2.33, "upper grain": 2.3}, "percent_of_channels_reflected": {"lower grain": 50.3, "upper grain": 49.8}, "percent_that_must_reflect_for_want_of_a_channel_at_the_same_wavevector_of_this_cell": {"lower grain": 3.0, "upper grain": 2.0}, "change_in_the_resistance_on_every_other_k_point_percent": 0.7}, "LAK": {"specific_resistance_fOhm_m2": 0.415, "conductance_per_fOhm_m2": 1.188, "perfect_crystal's_ballistic_conductance_per_fOhm_m2": {"lower grain": 2.35, "upper grain": 2.33}, "percent_of_channels_reflected": {"lower grain": 49.5, "upper grain": 49.1}, "percent_that_must_reflect_for_want_of_a_channel_at_the_same_wavevector_of_this_cell": {"lower grain": 3.0, "upper grain": 2.0}, "change_in_the_resistance_on_every_other_k_point_percent": 0.2}}, "its_range_across_methods_as_percent_of_their_mean": 4.3, "resistivity_that_one_such_boundary_across_a_line_every_10_nm_would_add_uOhm_cm": {"r²SCAN": 4.25, "PBEsol": 4.33, "LAK": 4.15}, "the_clean_boundary": {"r²SCAN_energy_J_m2": 1.53, "specific_resistance_fOhm_m2": {"r²SCAN": 0.414, "PBEsol": 0.423, "LAK": 0.403}}, "added_resistance": {"fOhm_m2": {"r²SCAN": 0.011, "PBEsol": 0.01, "LAK": 0.012}, "as_percent_of_the_clean": {"r²SCAN": 2.6, "PBEsol": 2.3, "LAK": 3.0}, "agreement": "Every method has the resistance rise.", "fOhm_m2_on_every_other_k_point": {"r²SCAN": 0.011, "PBEsol": 0.01, "LAK": 0.013}}, "the_boundary": {"about": "In r²SCAN, against the perfect crystal with as many atoms. An atom is disturbed if its dozen or so nearest neighbours lie, as a root mean square, over 0.27 Å from their places on either side. Those counts, the distances and the holes are of the host's atoms alone. A guest's neighbours reach to 1.25 times its shortest bond to another element, allowing for the atoms' sizes.", "guests": [{"height_over_the_boundary's_plane_A": -0.7, "neighbours_A": [["Rh", 1.94], ["Rh", 1.96], ["Rh", 1.96], ["Rh", 2.0]], "Voronoi_volume_A3": 9.7, "Bader_charge_e": -0.49}], "the_guest_in_the_bulk": {"sort": "an added atom", "neighbours_A": [["Rh", 2.0], ["Rh", 2.0], ["Rh", 2.0], ["Rh", 2.0], ["Rh", 2.0], ["Rh", 2.0]], "Voronoi_volume_A3": 8.0, "Bader_charge_e": -0.59}, "farthest_that_a_host_atom_moved_A": 0.12, "with_the_guests": {"repeat's_area_A2": 108.3, "excess_volume_A3_per_A2": 0.34, "disturbed_atoms_per_nm2": 36.0, "thickness_of_their_layer_A": 7.6, "change_in_pairs_within_3.24_A_per_nm2": {"Rh–Rh": -21.2}, "shortest_distances_A": {"Rh–Rh": {"here": 2.46, "in_the_bulk": 2.69}}, "roomiest_hole's_distance_to_its_atoms_A": {"here": 2.2, "in_the_bulk": 1.9}}, "clean": {"repeat's_area_A2": 108.3, "excess_volume_A3_per_A2": 0.29, "disturbed_atoms_per_nm2": 36.0, "thickness_of_their_layer_A": 7.5, "change_in_pairs_within_3.24_A_per_nm2": {"Rh–Rh": -22.2}, "shortest_distances_A": {"Rh–Rh": {"here": 2.46, "in_the_bulk": 2.69}}, "roomiest_hole's_distance_to_its_atoms_A": {"here": 2.19, "in_the_bulk": 1.9}}}, "structure": {"repeat_in_the_plane_A": [[9.6897, 0.0, 0.0], [2.2361, 11.1804, 0.0]], "lower_crystal": {"fills_the_heights_below_A": 0.0, "vectors_A": [[0.7454, 3.7268, 0.0], [-8.9443, 3.7268, 0.0], [-2.6088, 0.5218, 0.3801]], "atoms_A": [["Rh", 6.895, 3.466, -0.19]]}, "atoms_between_A": [["Rh", 5.024, 7.711, 0.182], ["Rh", 3.545, 0.263, 0.193], ["Rh", 4.293, 3.987, 0.196], ["Rh", 0.936, 0.783, 0.564], ["Rh", 2.425, 8.233, 0.564], ["Rh", 1.68, 4.512, 0.581], ["Rh", 9.496, 8.753, 0.927], ["Rh", 8.01, 1.303, 0.945], ["Rh", 8.763, 5.041, 0.957], ["Rh", 6.887, 9.276, 1.331], ["Rh", 6.15, 5.558, 1.332], ["Rh", 5.409, 1.831, 1.333], ["Rh", 3.54, 6.066, 1.709], ["Rh", 2.802, 2.352, 1.712], ["Rh", 4.291, 9.806, 1.713], ["Rh", 11.367, 10.317, 2.074], ["Rh", 10.624, 6.602, 2.087], ["Rh", 9.873, 2.872, 2.088], ["Rh", 8.747, 10.837, 2.453], ["Rh", 8.003, 7.129, 2.468], ["Rh", 7.267, 3.399, 2.476], ["Rh", 3.909, 0.196, 2.844], ["Rh", 5.387, 7.638, 2.85], ["Rh", 4.66, 3.918, 2.859], ["Rh", 1.295, 0.716, 3.214], ["Rh", 2.801, 8.16, 3.22], ["Rh", 2.052, 4.42, 3.248], ["Rh", 8.37, 1.227, 3.578], ["Rh", 9.881, 8.674, 3.595], ["Rh", 9.127, 4.972, 3.607], ["Rh", 7.24, 9.203, 3.986], ["Rh", 6.515, 5.492, 4.008], ["Rh", 5.785, 1.759, 4.009], ["Rh", 4.656, 9.762, 4.364], ["Rh", 3.173, 2.273, 4.377], ["Rh", 3.903, 5.973, 4.378], ["Rh", 2.06, 10.226, 4.72], ["Rh", 10.232, 2.8, 4.733], ["Rh", 1.324, 6.506, 4.739], ["Rh", 9.103, 10.734, 5.078], ["Rh", 8.361, 7.065, 5.105], ["Rh", 7.638, 3.343, 5.185], ["Rh", 5.043, 3.823, 5.495], ["Rh", 4.336, 0.162, 5.503], ["Rh", 5.76, 7.559, 5.535], ["Rh", 3.2, 8.093, 5.859], ["Rh", 1.773, 0.696, 5.936], ["Rh", 2.37, 4.262, 5.99], ["Rh", 8.705, 1.07, 6.143], ["Rh", 10.291, 8.574, 6.223], ["Rh", 9.46, 4.936, 6.241], ["Rh", 6.852, 5.49, 6.664], ["Rh", 7.654, 9.114, 6.678], ["Rh", 6.21, 1.767, 6.75], ["Rh", 5.16, 9.651, 6.948], ["Rh", 4.255, 5.828, 7.054], ["Rh", 1.726, 6.461, 7.37], ["Rh", 10.184, 2.783, 7.425], ["Rh", 2.531, 10.262, 7.56], ["Rh", 9.537, 10.532, 7.629], ["Rh", 8.828, 6.945, 7.709], ["C", 1.009, 0.876, 7.735], ["Rh", 4.056, 3.28, 7.822], ["Rh", 4.367, 0.483, 8.056], ["Rh", 7.857, 3.953, 8.311], ["Rh", 6.288, 7.568, 8.393], ["Rh", 3.723, 7.935, 8.403], ["Rh", 8.143, 1.46, 8.638], ["Rh", 10.778, 8.494, 8.821], ["Rh", 1.853, 4.47, 8.888], ["Rh", 2.223, 1.737, 9.006], ["Rh", 5.533, 5.085, 9.242], ["Rh", 4.706, 10.278, 9.319], ["Rh", 5.857, 2.395, 9.455], ["Rh", 8.518, 8.366, 9.784], ["Rh", 8.418, 10.98, 9.785], ["Rh", 9.228, 5.618, 9.866], ["Rh", 9.657, 2.999, 10.052], ["Rh", 0.246, 0.291, 10.157], ["Rh", 3.299, 6.211, 10.338], ["Rh", 3.694, 3.558, 10.477], ["Rh", 2.889, 8.893, 10.54], ["Rh", 3.999, 0.856, 10.709], ["Rh", 6.518, 9.382, 10.845], ["Rh", 6.9, 6.725, 10.854], ["Rh", 7.352, 4.083, 10.971], ["Rh", 7.746, 1.413, 11.209], ["Rh", 10.291, 9.908, 11.27], ["Rh", 10.661, 7.3, 11.35], ["Rh", 1.419, 4.665, 11.49], ["Rh", 1.793, 1.964, 11.684], ["Rh", 4.363, 10.508, 11.917], ["Rh", 4.727, 7.831, 11.981], ["Rh", 5.12, 5.193, 11.999], ["Rh", 5.495, 2.521, 12.153], ["Rh", 8.105, 11.021, 12.367], ["Rh", 8.436, 8.365, 12.453], ["Rh", 8.829, 5.727, 12.51], ["Rh", 9.216, 3.068, 12.671], ["Rh", 9.566, 0.392, 12.832], ["Rh", 2.855, 6.28, 13.026], ["Rh", 2.499, 8.927, 13.057], ["Rh", 3.243, 3.607, 13.154], ["Rh", 3.631, 0.958, 13.362], ["Rh", 6.235, 9.47, 13.503], ["Rh", 6.601, 6.81, 13.57], ["Rh", 6.964, 4.161, 13.667], ["Rh", 7.342, 1.493, 13.838], ["Rh", 9.949, 10.006, 13.989], ["Rh", 10.316, 7.359, 14.086], ["Rh", 0.997, 4.706, 14.172], ["Rh", 1.378, 2.038, 14.322], ["Rh", 3.993, 10.568, 14.532], ["Rh", 4.369, 7.905, 14.638], ["Rh", 4.736, 5.247, 14.65], ["Rh", 5.12, 2.6, 14.835], ["Rh", 7.724, 11.115, 15.011], ["Rh", 8.086, 8.455, 15.118]], "upper_crystal": {"fills_the_heights_above_A": 15.162, "vectors_A": [[9.6897, 0.0, 0.0], [2.2361, 11.1804, 0.0], [0.3727, -2.6585, 0.1267]], "atoms_A": [["Rh", 8.465, 5.796, 15.226]]}}, "notes_on_the_results": {"doubts": ["The guest moved by 1.2 Å from the potential's site, and may now be at another of this series."]}, "run_times": ["relaxations of the guest in the boundary's holes, on the learned potential PET-MAD (236 atoms): 801 s on 32 vCPUs (AMD EPYC).", "r²SCAN relaxation of the boundary with its guest, in our DFT code (236 atoms): 442 s on 32 vCPUs (AMD EPYC).", "r²SCAN single points of the grains' perfect crystals, in our DFT code, 2 runs (1 atoms): 9 to 11 s each on one H200.", "r²SCAN relaxation of the clean boundary, in our DFT code (234 atoms): 13 s on one H200.", "relaxations of the guest in the perfect crystal's holes, on the learned potential PET-MAD (145 atoms): 53 s on 32 vCPUs (Intel Xeon).", "r²SCAN relaxation of the guest in the perfect crystal, in our DFT code, 3 runs (144 to 145 atoms): 11 to 31 s each on one H200.", "r²SCAN single point of the perfect supercell, in our DFT code, 2 runs (144 atoms): 12 to 71 s each on one H200.", "r²SCAN single point of the guest in the perfect crystal, in our DFT code (145 atoms): 90 s on one H200.", "PBEsol relaxation of the bulk, in our DFT code (1 atoms): 6 s on 16 vCPUs (AMD EPYC).", "PBEsol single point of the guest in the perfect crystal, in our DFT code (145 atoms): 71 s on one H200.", "PBEsol single point of the perfect supercell, in our DFT code (144 atoms): 40 s on one H200.", "RPBE relaxation of the bulk, in our DFT code (1 atoms): 6 s on 16 vCPUs (AMD EPYC).", "RPBE single point of the guest in the perfect crystal, in our DFT code (145 atoms): 49 s on one H200.", "RPBE single point of the perfect supercell, in our DFT code (144 atoms): 49 s on one H200.", "r²SCAN single point of the bicrystal with its guests, in our DFT code (236 atoms): 107 s on one H100.", "PBEsol single point of the bicrystal with its guests, in our DFT code (236 atoms): 57 s on one H100.", "PBEsol single points of the grains' perfect crystals, in our DFT code (1 atoms): 9 s on one H200.", "RPBE single point of the bicrystal with its guests, in our DFT code (236 atoms): 61 s on one H100.", "RPBE single points of the grains' perfect crystals, in our DFT code (1 atoms): 26 s on one H200.", "r²SCAN single point of the bicrystal, in our DFT code (234 atoms): 86 s on one H200.", "PBEsol single point of the bicrystal, in our DFT code (234 atoms): 45 s on one H200.", "RPBE single point of the bicrystal, in our DFT code (234 atoms): 47 s on one H200.", "r²SCAN transmission in our DFT code (353 atoms): 364 s on one H100.", "PBEsol transmission in our DFT code (353 atoms): 325 s on one H100.", "LAK transmission in our DFT code (353 atoms): 408 s on one H100.", "r²SCAN transmission in our DFT code (352 atoms): 348 s on one H200.", "PBEsol transmission in our DFT code (352 atoms): 301 s on one H200.", "LAK transmission in our DFT code (352 atoms): 393 s on one H200.", "r²SCAN relaxation of the boundary with its guests taken out again, in our DFT code (234 atoms): 159 s on 32 vCPUs (AMD EPYC)."]}